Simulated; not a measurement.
{"formula": "LiNiPO4", "space_group": "Cmcm", "property": "effective masses", "method": {"name": "r²SCAN+U without spin–orbit coupling or phonons, as the bare bands' conductivity masses, averaged over each edge's carriers at 300 K", "program": "The DFT code and BoltzTraP2 26.3.1"}, "notes": ["A carrier's mass is the harmonic mean over directions.", "The distance to the next band is the least at one k-point, among the states within 0.1 eV of the edge.", "The moments are held in their order, which a real crystal may have lost at 300 K. Another order, even of nearly the same energy, can halve or double a heavy mass.", "Values are capped at 50 mₑ. A heavier mass is only rough, and the interpolation's noise can make it far too light.", "These masses can depend strongly on the U, and with the same U two codes differed by a quarter in one of our tests. Real carriers in such a crystal may hop as small polarons, which are left out.", "The remaining notes are on the crystal's structure and ground state.", "The measured crystal that matches it was made under high pressure, and may be only metastable at normal pressure.", "In our tests on oxides of divalent Mn or Ni, the gap in r²SCAN with a U was mostly too narrow, by up to 1.8 eV.", "r²SCAN+U can choose the wrong magnetic order, or give one to a crystal that really has none."], "caution": "Some of these results are doubtful; see the notes after them.", "structure": {"cell": {"a": 5.376, "b": 8.143, "c": 6.11}, "sites": [["Li", "4c", 0, 0.3295, 0.25], ["Ni", "4a", 0, 0, 0], ["P", "4c", 0, 0.6491, 0.25], ["O", "8f", 0, 0.2462, 0.5443], ["O", "8g", 0.2308, 0.531, 0.25]], "relaxed_in": "r²SCAN+U (U = 2.4 eV on Ni)", "starting_structure": "a measured one from the Crystallography Open Database"}, "values": {"electron_mass_mₑ": 4.0, "electron_masses_by_direction_mₑ": {"along a": 1.8, "along c": 4.8, "along b": "over 50"}, "electron_density_of_states_mass_mₑ": 8.9, "effective_density_of_conduction_states_at_300_K_per_cm3": 6.7e+20, "distance_to_the_next_conduction_band_of_its_spin_eV": 0.0, "hole_mass_mₑ": 1.7, "hole_masses_by_direction_mₑ": {"along a": 1.1, "along c": 2.3, "along b": 2.6}, "hole_density_of_states_mass_mₑ": 1.8, "effective_density_of_valence_states_at_300_K_per_cm3": 6e+19, "distance_to_the_next_valence_band_of_its_spin_eV": 0.31}, "ground_state": {"method": "r²SCAN+U", "program": "dft", "energy_above_hull_meV_per_atom": 0, "magnetic_order": "antiferromagnetic"}, "notes_on_the_results": {"notes": ["Electrons: 1.82 mₑ along a, 4.80 along c and 2600 along b, with a harmonic mean of 3.95. Their density-of-states mass, with all bands and valleys, is 8.92 mₑ. Two bands of one spin meet at the edge.", "The magnetic cell is twice as large as the crystal's primitive cell. That folds the bands, so the next band can be the same one, brought from another wavevector."], "on_the_method": {"known_error": "We have no test on magnets or on bands as narrow as its electrons', whose masses depend strongly on the functional and the U, and whose real carriers often hop as small polarons."}}, "run_times": {"this_property": ["r²SCAN+U single point with band energies, 6 runs (28 atoms, 144 k-points, spin-polarised): from 7 s (bands at 1 k-point) to 38 s (bands at 252 k-points) on 16 vCPUs (AMD EPYC), summing to 2.7 min.", "BoltzTraP2, band interpolation and Boltzmann transport (28 atoms, 14 bands, 467 irreducible k-points): 6 s on 4 vCPUs (AMD EPYC).", "Together these used 44 vCPU-minutes."]}}